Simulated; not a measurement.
{"formula": "Cd3In2S6", "space_group": "R3", "property": "effective masses", "method": {"name": "r²SCAN+rVV10 without spin–orbit coupling or phonons, as the bare bands' conductivity masses, averaged over each edge's carriers at 300 K", "program": "The DFT code and BoltzTraP2 26.3.1", "known_error": "In our tests against HSE06 with spin–orbit coupling, r²SCAN's mean masses were 8% off for the electrons of 12 semiconductors and 13% off for the holes of nine, which were mostly too light."}, "notes": ["A carrier's mass is the harmonic mean over directions.", "The distance to the next band is the least at one k-point, among the states within 0.1 eV of the edge.", "The remaining notes are on the crystal's structure and ground state.", "The gap in r²SCAN+rVV10 is typically 20 to 30% too narrow, by our tests."], "values": {"electron_mass_mₑ": 0.22, "electron_masses_by_direction_mₑ": {"in the ab plane": 0.23, "along c": 0.2}, "electron_density_of_states_mass_mₑ": 0.21, "effective_density_of_conduction_states_at_300_K_per_cm3": 2.4e+18, "conduction_bottom_at": "Γ", "distance_to_the_next_conduction_band_eV": 1.35, "hole_mass_mₑ": 1.3, "hole_masses_by_direction_mₑ": {"in the ab plane": 3.2, "along c": 0.6}, "hole_density_of_states_mass_mₑ": 2.9, "effective_density_of_valence_states_at_300_K_per_cm3": 1.2e+20, "valence_top_at": "Γ", "distance_to_the_next_valence_band_eV": 0.0}, "structure": {"cell": {"a": 7.047, "c": 19.707}, "sites": [["Cd", "9b", 0.001, 0.3098, 0], ["In", "3a", 0, 0, 0.1669], ["In", "3a", 0, 0, 0.4999], ["S", "3a", 0, 0, 0.2929], ["S", "3a", 0, 0, 0.6261], ["S", "3a", 0, 0, 0.9428], ["S", "9b", -0.0047, 0.3329, 0.1288]], "relaxed_in": "r²SCAN+rVV10", "starting_structure": "a calculated one, made by putting other elements into a structure from the Materials Project or the Crystallography Open Database and relaxing it with the learned potential PET-OMat"}, "ground_state": {"method": "r²SCAN+rVV10", "program": "dft", "energy_above_hull_meV_per_atom": 60, "magnetic_order": "none"}, "run_times": {"this_property": ["r²SCAN+rVV10 single point with band energies, 6 runs (11 atoms, 50 k-points): from 10 s (bands at 40 k-points) to 31 s (bands at 320 k-points) on 16 vCPUs, summing to 1.9 min.", "r²SCAN+rVV10 single point with band energies (11 atoms, 50 k-points, bands at 1 k-point): 8 s on 4 vCPUs (Intel Xeon).", "BoltzTraP2, band interpolation and Boltzmann transport (11 atoms, 4 bands, 450 irreducible k-points): 16 s on 4 vCPUs (AMD EPYC).", "Together these used 33 vCPU-minutes."]}}